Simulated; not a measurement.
{"formula": "TlNiAlF6", "space_group": "P312", "property": "relaxed structure and formation energy", "method": {"name": "r²SCAN+U (U = 2.4 eV on Ni)", "program": "our DFT code", "known_error": "On oxides and halides with a U in our tests, it missed measured formation enthalpies by 0.03 eV per atom and volumes by 1% on average. Its competing phases and elements may have used any of our builds. Put on one zero, their energies agreed within 0.13 meV per atom in nine of ten, but about one magnetic run in fifty ended in another state."}, "notes": ["A learned potential took the relaxation's first steps, and DFT finished it. No distortion of lower symmetry was looked for, except any that an order of spins or orbitals brings, so the crystal may be unstable against one.", "The values with spin–orbit coupling rest on a further run, with no atom moved and the spins started along c. All the others leave it out. In our tests on six compounds, our DFT code and VASP differed by 0.01 eV per atom on average in the coupling's effect on the formation energy.", "The hull is built from a list of measured and predicted phases of these elements, in the same method. Most of those were relaxed by a learned potential and then loosely by DFT, which in a few left the potential's cell as it was.", "The energies of the metals with a U, and of O₂, F₂ and Cl₂, each have a shift that is fitted to measured formation enthalpies.", "In our tests on fluorides of Cr and Co, the method favoured the metal's higher valence by about 0.2 eV per metal atom, which bears on the energy above the hull.", "The formation energy is relative to hcp Tl, Ni's fitted energy, fcc Al and F₂'s fitted energy.", "In our tests on five chlorides and bromides, the gap in r²SCAN with a U was up to 1.5 eV too narrow. We have tested no fluoride, whose gap may be several eV too narrow.", "r²SCAN+U can choose the wrong magnetic order, or give one to a crystal that really has none."], "caution": "Some of these results are doubtful; see the notes after them.", "values": {"formation_energy_eV_per_atom": -2.925, "energy_above_hull_meV_per_atom": 37, "band_gap_eV": 4.78, "gap_is_direct": false, "least_direct_gap_eV": 5.04, "density_g_per_cm3": 4.85, "volume_Å3_per_atom": 15.38, "magnetic_order": "ferromagnetic", "kind_of_order_is_decided_in_this_method": false, "net_moment_μB_per_formula_unit": 2.0, "formation_energy_with_spin_orbit_eV_per_atom": -2.902, "band_gap_with_spin_orbit_eV": 4.74, "dimensions_of_bonding": 3, "is_polar": false, "nearest_neighbours_Å": {"Al–F": 1.82, "Ni–F": 2.01, "Tl–F": 2.79}, "neighbours": {"Tl": "6 F at 2.79 Å", "Ni": "6 F at 2.01 Å [NiF₆ octahedron, angles 74 to 96°]", "Al": "6 F at 1.82 Å [AlF₆ octahedron, angles 84 to 95°]", "F": "1 Al at 1.82 Å, 1 Ni at 2.01 Å (Al–F–Ni 101°) and 1 Tl at 2.79 Å"}, "shortest_distances_of_other_pairs_Å": {"Ni–Al": 2.96}, "lowest_mixture_of_other_formulas": [{"formula": "TlAlF4", "space_group": "C2/c", "share_of_atoms": 0.667, "formation_energy_eV_per_atom": -3.277, "structure_is_from": "the Materials Project"}, {"formula": "NiF2", "space_group": "P4_2/mnm", "share_of_atoms": 0.333, "formation_energy_eV_per_atom": -2.309, "structure_is_from": "the Materials Project"}], "energy_above_that_mixture_meV_per_atom": 29}, "structure": {"cell": {"a": 5.124, "c": 6.088}, "sites": [["Tl", "1a", 0, 0, 0], ["Ni", "1d", "1/3", "2/3", 0.5], ["Al", "1f", "2/3", "1/3", 0.5], ["F", "6l", 0.3892, 0.0283, 0.6693]], "relaxed_in": "r²SCAN+U (U = 2.4 eV on Ni)", "before_relaxation": {"source": "a calculated one from the Alexandria database", "space_group": "P312", "cell": {"a": 5.208, "c": 6.104}, "sites": [["Tl", "1a", 0, 0, 0], ["Ni", "1d", "1/3", "2/3", 0.5], ["Al", "1f", "2/3", "1/3", 0.5], ["F", "6l", 0.392, 0.028, 0.6709]]}}, "notes_on_the_results": {"notes": ["Another state ties with parallel spins, which are shown by convention.", "The lowest orders that were compared lie within 1 meV per magnetic atom of each other, so in this method the crystal would order only below about 10 K, if at all, unless other pairs of spins couple more strongly.", "Through its 6 F, Tl shares corners with 6 Ni and 6 Al. Through its 6 F, Ni shares edges with 3 Al, and corners with 6 Tl. Through its 6 F, Al shares edges with 3 Ni, and corners with 6 Tl.", "The crystal lies 37 meV per atom above another structure of this formula, one built by analogy with a form of CsNiAlF₆, in space group Imma. That structure has a formation energy of −2.963 eV per atom and 13.8 Å³ per atom, and is listed with 18 atoms in its primitive cell. On its own mesh of k-points, that structure's gap is 5.0 eV in r²SCAN+U (a full calculation may find another magnetic order, and a gap that differs by about 1 eV).", "The magnetic order is undecided, since the lowest states are too close to rank with confidence.", "The gap depends on the order: in r²SCAN+U and on the same k-points, another state, with opposed spins and no net moment, has a gap that is 0.16 eV wider.", "Occupations of the d shells' natural orbitals, out of 1 for each spin, with U = 2.4 eV on Ni: Ni, majority 1.00 × 5 and minority 1.00 × 3, 0.10 × 2.", "The band gap runs from the top of the valence bands at a point near k = (0.67, −0.33, 0.21) in the majority spin to the bottom of the conduction bands at a point near k = (0.65, −0.31, 0.33) in the other. At their nearest, the two edges' k-points lie 0.14 Å⁻¹ apart. The least direct gap within one spin lies at a point near k = (0.66, −0.31, 0.12). Here k is in the reciprocal axes of the conventional cell."]}, "run_times": {"relaxation_and_ground_state": ["The learned potential PET-OMat, first guess at the structure, which DFT may not use (9 atoms): 7 s on 4 vCPUs (AMD EPYC).", "Our DFT code, r²SCAN+U single point, 8 runs: from 9 s (9 atoms, 81 k-points, light settings) to 33 s (18 atoms, 48 k-points, spin-polarised, light settings) on 4 vCPUs (Intel Xeon), summing to 2.7 min.", "Our DFT code, r²SCAN+U relaxation (9 atoms, 81 k-points, spin-polarised, 6 steps): 27 s on 4 vCPUs (Intel Xeon).", "Our DFT code, r²SCAN+U relaxation, 3 runs (spin-polarised, 2 steps): from 5 s (9 atoms, 294 k-points) to 21 s (18 atoms, 192 k-points) on 16 vCPUs, summing to 33 s.", "Our DFT code, r²SCAN+U single point with band energies, 2 runs (9 atoms, 384 k-points, spin-polarised): 9 s (bands at 63 k-points) and 20 s (bands at 68 k-points) on 16 vCPUs (Intel Xeon).", "Our DFT code, r²SCAN+U single point with band energies, 2 runs (9 atoms, spin-polarised): 15 s (4×4×4 k-mesh, bands at 18 k-points) and 45 s (384 k-points, bands at 25 k-points) on 4 vCPUs (Intel Xeon).", "Our DFT code, r²SCAN+U+SOC single point with band energies (9 atoms, 4×4×4 k-mesh, bands at 18 k-points): 27 s on 4 vCPUs (Intel Xeon).", "Together these used 35 vCPU-minutes."]}}